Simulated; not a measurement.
{"formula": "NaYCoWO6", "space_group": "P2_1", "property": "altermagnetism and spin splitting", "method": {"name": "r²SCAN+U (U = 2.3 eV on Co and 3 eV on W)", "program": "dft", "known_error": "Its classing of a given order agreed with a second analysis for all 137 antiferromagnets in our tests, so it is as sure as the calculated order and structure."}, "notes": ["The values leave out spin–orbit coupling.", "The remaining notes are on the crystal's structure and ground state.", "In our tests on oxides, the gap in r²SCAN with a U missed measured ones by 0.5 eV on average, and was about as often too wide as too narrow.", "r²SCAN+U can choose the wrong magnetic order, or give one to a crystal that really has none."], "values": {"is_altermagnet": false, "largest_spin_moment_within_a_sphere_μB": 2.61, "best_other_order_less_best_altermagnet_meV_per_magnetic_atom": -2.8}, "structure": {"cell": {"a": 5.344, "b": 5.535, "c": 7.78, "beta": 90.23}, "sites": [["Na", "2a", 0.2461, 0, 0.0012], ["Y", "2a", 0.2656, 0.105, 0.5007], ["Co", "2a", 0.2496, 0.5453, 0.7508], ["W", "2a", 0.2393, 0.5398, 0.235], ["O", "2a", 0.0542, 0.2174, 0.7796], ["O", "2a", 0.0787, 0.2407, 0.214], ["O", "2a", 0.1418, 0.5025, 0.4945], ["O", "2a", 0.3312, 0.5733, 0.0118], ["O", "2a", 0.4364, 0.8172, 0.3166], ["O", "2a", 0.4668, 0.846, 0.6861]], "relaxed_in": "r²SCAN+U (U = 2.3 eV on Co and 3 eV on W)", "starting_structure": "a calculated one from the Open Quantum Materials Database"}, "ground_state": {"method": "r²SCAN+U", "program": "dft", "energy_above_hull_meV_per_atom": 1, "magnetic_order": "antiferromagnetic"}, "notes_on_the_results": {"notes": ["In the calculated order, spins are opposed in all of the Co–Co pairs at 5.34 Å and in 2/3 at 5.46 Å. The real crystal's pattern can be another.", "It isn't an altermagnet, since a translation takes one spin's atoms to the other's, which makes the two spins' bands the same at every k-point. Of the orders that were searched, the best altermagnet lies 2.8 meV per Co higher. That compares the best order of each sort on the structure and k-points of the search's rougher runs, and so leaves out what each gains by relaxing."]}}